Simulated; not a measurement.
{"formula": "W2Ni5Ir2", "space_group": "P-1", "property": "Mössbauer parameters", "of": {"nucleus": "193Ir"}, "method": {"name": "r²SCAN", "program": "dft", "known_error": "These runs use's own PAW data, which differ from the ground state's."}, "notes": ["Spin–orbit coupling is left out, which can move the gradients at and beside W and Ir. In our tests it moved some heavy elements' by next to nothing, and Bi's in Bi₂Se₃ by over half."], "structure": {"cell": {"a": 4.477, "b": 4.542, "c": 5.839, "alpha": 83.27, "beta": 75.05, "gamma": 80.38}, "sites": [["W", "2i", 0.4366, 0.8812, 0.2381], ["Ni", "1a", 0, 0, 0], ["Ni", "2i", 0.1025, 0.227, 0.56], ["Ni", "2i", 0.2206, 0.4359, 0.1087], ["Ir", "2i", 0.3276, 0.6769, 0.6771]], "relaxed_in": "r²SCAN", "starting_structure": "a calculated one from the Alexandria database"}, "values": {"sites": {"Ir": {"isomer_shift_mm_per_s": 1.12, "quadrupole_splitting_mm_per_s": -1.12, "Vzz_1e21_V_per_m2": -6.75, "asymmetry": 0.66, "Vzz_axis": "at 47° to its shortest bond (to Ni)"}}}, "ground_state": {"method": "r²SCAN", "program": "dft", "energy_above_hull_meV_per_atom": 116, "magnetic_order": "none"}, "notes_on_the_results": {"notes": ["The parameters are for atoms at rest. Velocities are for the γ ray of 73 keV. The splitting has the sign of eQVzz, for the ground level's tabulated quadrupole moment Q of +751 mb (Stone, IAEA, INDC(NDS)-0833, 2021).", "By Löwdin's projections in the DFT code, Ir's d orbitals hold 7.95 electrons, and dxy + dx²−y² − (dxz + dyz)/2 − dz² is 0.00, with z along the axis of Vzz. These counts move charge from anions to cations, so they compare only between sites with like neighbours, and to about 0.03 electron. A positive imbalance makes Vzz more positive, but uneven p orbitals, which aren't counted, often outweigh it.", "The isomer shift is against Ir metal, from the density at the nucleus by a straight line that is fitted to the measured shifts of 7 sites. So few sites make the known error itself unsure, and five of them are complex ions, which we calculated in salts of our own choice."]}, "run_times": {"this_property": ["r²SCAN single point with electric field gradients (9 atoms, 3,564 k-points): 2.6 min on 16 vCPUs (Intel Xeon).", "r²SCAN single point with electric field gradients on a coarser k-mesh as a check (9 atoms, 1,680 k-points): 1.7 min on 16 vCPUs (Intel Xeon).", "r²SCAN single point (9 atoms, 847 k-points): 44 s on 16 vCPUs (AMD EPYC).", "Together these used 81 vCPU-minutes."]}}